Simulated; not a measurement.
{"formula": "Ca3Y5", "space_group": "P4/mmm", "property": "plasma frequency and Fermi velocity", "method": {"name": "r²SCAN", "program": "The DFT code and BoltzTraP2 26.3.1", "known_error": "In our tests on 28 metals, its plasma frequencies missed the measured ones by 13% in the median and were mostly too high, most of all in the magnets Fe and FeSn, at 1.7 and 2.6 times the measured."}, "notes": ["BoltzTraP2 interpolated the bands from 200 irreducible k-points. The sums over the Fermi surface are at 300 K, without spin–orbit coupling. The plasma frequency is Drude's, unscreened. All electrons are taken to have one mean free path λ, which isn't calculated. Correlations that make electrons heavier are left out.", "These are the figures of the magnetic order that is given, and can change much with that order.", "The remaining notes are on the crystal's structure and ground state.", "r²SCAN can give a metal moments that are too large, or that the real one lacks, and can choose the wrong order."], "values": {"plasma_frequency_eV": 1.39, "rms_fermi_velocity_1e5_m_per_s": 2.32, "resistivity_times_mean_free_path_1e-16_ohm_m2": 63.2, "lowest_plasma_frequency_eV": 0.35, "highest_plasma_frequency_eV": 1.69, "resistivity_times_mean_free_path_along_best_axis_1e-16_ohm_m2": 43.6, "resistivity_times_mean_free_path_along_worst_axis_1e-16_ohm_m2": 638}, "structure": {"cell": {"a": 3.726, "c": 21.231}, "sites": [["Ca", "1a", 0, 0, 0], ["Ca", "2h", 0.5, 0.5, 0.1431], ["Y", "1b", 0, 0, 0.5], ["Y", "2g", 0, 0, 0.2773], ["Y", "2h", 0.5, 0.5, 0.388]], "relaxed_in": "r²SCAN", "starting_structure": "a calculated one from the Alexandria database"}, "ground_state": {"method": "r²SCAN", "program": "dft", "energy_above_hull_meV_per_atom": 44, "magnetic_order": "antiferromagnetic"}, "notes_on_the_results": {"notes": ["The plasma frequency is 1.69 eV in the ab plane and 0.35 along c, with a root mean square of 1.39. On their own k-mesh, these sums have 0.51 states per eV and atom at the Fermi level.", "The resistivity times λ is 43.6 × 10⁻¹⁶ Ω m² in the ab plane and 638 along c, with a harmonic mean of 63.2."]}, "run_times": {"this_property": ["r²SCAN single point with band energies, 5 runs (8 atoms, 507 k-points, spin-polarised): from 35 s (bands at 84 k-points) to 72 s (bands at 320 k-points) on 16 vCPUs (AMD EPYC), summing to 4.1 min.", "BoltzTraP2, band interpolation and Boltzmann transport, 3 runs (8 atoms, 14 bands): from 4 s (45 irreducible k-points) to 5 s (200 irreducible k-points) on 4 vCPUs (Intel Xeon), summing to 13 s.", "Together these used 67 vCPU-minutes."]}}